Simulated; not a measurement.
{"material": "amorphous SiO₂/largely crystalline HfO₂ with an oxide layer of 75% Nb and 25% Sc", "family": "dipole layers between amorphous silica and largely crystalline hafnia", "design": {"dopant": "Sc", "codopant": "Nb", "share": 75}, "added_cations_1e14_per_cm2": {"Nb": 5.44, "Sc": 1.81}, "method": "Learned potentials made this structure. NEP89 quenched the two films, and PET-MAD relaxed them, and then, with every mass set to 25 u, melted the middle of the stack at 5000 K, held it at 3200 K for 4.5 ps, cooled it to 1400 K in 9 ps and then to 100 K, and relaxed it. r²SCAN at 500 eV (PAW, Γ point, dipole correction) then relaxed it for up to 12 steps, towards 0.12 eV/Å. Atoms tagged 0 stayed where the potentials put them, and those tagged 2 moved as one body. The undoped stacks' and crystalline oxides' values were calculated beforehand in the DFT code, with the same PAW files. A threshold shift is the vacuum step of a blank, which is the same stack with a layer of HfO₂, less this stack's.", "check_against_measurements": "This method missed its check: for six elements, differences between mean shifts were 0.32 V off, where 0.25 was allowed and predicting no change gives 0.44. That supports a large change's direction, and not its size. The other quantities are unchecked. No measured shift was compared for Nb. Measured with Sc alone, in other stacks: −0.05 V for a whole film of its oxide, with fixed charge taken out (Adachi et al., ECS Transactions 11(4), 157, 2007).", "limits": "There is no silicon channel, gate metal or fixed charge, and the layer was put at the interface by hand. The potentials have no explicit long-range electrostatics. PET-MAD's energies favour large dipoles more than r²SCAN's do, so it probably exaggerates differences between layers. The slab's free faces can set its gap. The melt's height is fixed by an assumed volume for each oxide, which the added thickness mostly repeats.", "note": "This is one small glass. Its step scatters from glass to glass by 0.6 to 1.2 V, depending on the layer, so only the mean of many is a prediction. A state's shares are as the DFT code divides it among the atoms, and another division would give other shares.", "zero_of_the_shifts": "The blank only adds HfO₂ to HfO₂, which should shift nothing, yet its vacuum step lies 0.26 ± 0.05 V from that of the stack with no layer, for an unknown cause. So the zero of these shifts is unsure by about that much, and those from the blank were mostly more negative than the measured ones. This layer's mean shift is negative from the blank and positive from the stack with no layer, so the calculation doesn't show which way it moves a threshold.", "threshold_shift_of_all_cells_V": {"mean": -0.205, "standard_error": 0.066, "cells": 126, "mean_from_the_stack_with_no_layer": 0.056}, "r2SCAN": {"vacuum_step_hafnia_less_silica_eV": -1.585, "slab_gap_eV": 3.291, "highest_filled_state_shares": {"O": 0.96, "Si": 0.02, "Hf": 0.01, "Nb": 0.0, "Sc": 0.01}, "lowest_empty_state_shares": {"O": 0.31, "Si": 0.01, "Hf": 0.04, "Nb": 0.65, "Sc": 0.0}, "threshold_shift_V": -0.191, "largest_force_left_eV_per_angstrom": 0.11, "dopants": {"Nb": {"effective_coordination_number": 4.39, "oxygen_bond_angstrom": 1.906, "share_of_its_oxygens_on_Si": 0.4, "share_of_its_oxygens_on_Hf": 0.48}, "Sc": {"effective_coordination_number": 5.16, "oxygen_bond_angstrom": 2.098, "share_of_its_oxygens_on_Si": 0.25, "share_of_its_oxygens_on_Hf": 0.75}}, "Si_O_Si_bridges": 39, "oxygens_on_one_Si": 18, "O_O_bonds": 0}, "structure_from_the_learned_potentials": {"cell_angstrom": [10.5, 10.5, 30.0], "elements": "O O Si O Si Si Si O O O O Si O O O O O O O Si O Si O Si O Si Si O O Si O Si O O O O O Si O O Si O Si Si O O Si O O O O Si Si O O O Si O Si O O O O O O O O Si O Si Si O O O O O Hf O O Hf Hf Hf O O Hf O O O O O Hf O O Hf Hf Hf Hf O O O O O Hf O Hf O O O Hf O O O O O O O Hf Hf Hf Hf Hf O Hf Hf O O O O O O Hf O O Hf O O O Hf O O Hf O O O O O O O O Nb O O O Nb O O Nb Nb Nb O O O O Sc O Nb O Sc O O", "tags": "10101110010010010110101010010010010000111011101000000100111001110110001011212111111121122221121212111121122121122222111111212111111121111221111111111111111111111111111111", "positions_angstrom": [[3.845, 1.416, 10.104], [4.858, 1.587, 7.692], [4.918, 6.797, 9.585], [4.294, 5.002, 6.77], [4.122, 5.325, 14.364], [4.626, 1.979, 11.425], [0.986, 9.486, 13.309], [9.667, 4.363, 6.174], [8.791, 8.791, 8.318], [0.187, 8.597, 14.378], [9.619, 6.216, 7.838], [8.195, 3.984, 6.795], [4.029, 5.955, 10.635], [8.882, 0.385, 5.223], [7.023, 5.058, 6.439], [7.86, 3.122, 10.683], [2.601, 3.229, 5.959], [3.87, 1.542, 12.795], [8.273, 5.697, 10.514], [2.325, 1.642, 6.059], [0.378, 9.338, 11.742], [7.65, 1.052, 6.069], [3.42, 2.63, 15.242], [9.894, 7.629, 8.574], [5.548, 8.93, 12.799], [5.708, 5.776, 7.027], [1.197, 8.036, 6.298], [0.583, 0.583, 13.373], [0.794, 8.129, 7.896], [0.125, 5.529, 6.744], [6.47, 6.426, 12.698], [8.999, 10.402, 8.324], [2.305, 1.253, 7.662], [3.166, 4.985, 13.089], [0.942, 1.291, 5.317], [7.701, 0.554, 7.621], [5.988, 5.991, 8.615], [3.509, 1.893, 8.569], [5.722, 7.859, 10.47], [9.062, 4.815, 14.838], [3.528, 4.718, 11.519], [0.524, 9.231, 5.446], [6.442, 7.827, 11.928], [4.189, 1.538, 14.376], [0.912, 1.847, 10.82], [8.339, 3.732, 8.392], [0.766, 3.474, 11.122], [3.242, 3.494, 8.579], [4.696, 9.592, 7.135], [5.389, 7.23, 6.365], [7.774, 2.646, 6.016], [4.857, 0.524, 6.434], [4.173, 8.086, 7.043], [10.26, 4.082, 10.037], [3.883, 7.493, 8.537], [3.593, 0.827, 5.45], [8.66, 4.256, 9.882], [3.473, 0.146, 14.912], [9.05, 6.941, 11.294], [1.544, 5.079, 7.404], [6.196, 0.616, 5.536], [6.2, 2.73, 17.005], [4.674, 3.588, 11.361], [10.102, 7.409, 10.15], [0.556, 6.672, 5.678], [9.265, 0.339, 9.863], [2.152, 4.198, 10.902], [10.387, 0.167, 5.803], [2.803, 8.039, 6.182], [2.924, 4.26, 7.174], [7.48, 2.384, 12.03], [10.269, 0.291, 7.414], [4.952, 2.736, 21.433], [8.451, 0.982, 21.976], [6.008, 4.476, 22.953], [2.921, 8.599, 16.246], [1.734, 6.222, 23.93], [4.908, 6.206, 21.521], [0.469, 2.853, 15.594], [1.456, 6.358, 20.327], [6.695, 7.696, 16.604], [9.965, 6.74, 14.675], [7.614, 2.641, 20.286], [8.374, 7.987, 22.021], [9.419, 0.974, 23.708], [6.178, 4.623, 18.952], [2.936, 7.872, 20.062], [6.007, 0.976, 22.96], [8.205, 2.724, 24.054], [3.063, 7.974, 23.891], [6.896, 6.228, 22.335], [0.971, 3.858, 18.016], [8.522, 1.894, 15.532], [1.734, 9.72, 23.933], [4.037, 7.981, 22.072], [6.897, 2.725, 22.335], [2.204, 3.811, 16.329], [8.203, 6.218, 24.05], [7.48, 6.383, 20.359], [10.163, 7.47, 16.791], [8.942, 4.157, 17.885], [0.362, 8.029, 20.693], [9.421, 4.474, 23.695], [2.828, 0.977, 20.193], [10.394, 5.556, 17.541], [3.059, 0.972, 23.881], [10.482, 2.716, 22.992], [2.33, 9.56, 18.349], [6.897, 9.726, 22.338], [8.393, 4.484, 21.883], [2.492, 4.519, 20.352], [8.202, 9.72, 24.061], [10.481, 6.221, 22.994], [10.481, 9.72, 23.003], [6.006, 7.976, 22.962], [0.694, 4.469, 24.768], [3.939, 4.434, 22.036], [3.939, 0.995, 22.016], [2.102, 2.705, 19.512], [8.102, 4.552, 19.704], [9.473, 9.313, 17.158], [0.191, 0.252, 16.644], [9.419, 7.974, 23.704], [8.844, 7.972, 20.042], [3.061, 4.476, 23.88], [2.469, 6.319, 22.096], [2.029, 1.76, 17.536], [2.483, 9.679, 22.06], [4.885, 7.369, 17.875], [6.346, 5.694, 16.376], [9.568, 3.062, 14.11], [4.951, 9.724, 21.482], [0.694, 0.974, 24.777], [8.736, 0.912, 19.926], [7.661, 9.821, 16.31], [1.814, 6.391, 18.265], [5.453, 8.858, 15.576], [1.733, 2.721, 23.928], [0.692, 7.968, 24.775], [7.63, 9.719, 20.372], [10.217, 2.076, 17.323], [4.238, 6.942, 14.188], [7.995, 7.98, 18.146], [2.516, 2.696, 22.08], [9.969, 5.914, 19.58], [6.163, 1.513, 11.682], [7.62, 3.416, 13.266], [8.367, 1.191, 17.957], [0.209, 3.578, 12.62], [4.248, 8.766, 14.16], [2.528, 9.013, 13.25], [9.725, 6.497, 12.688], [8.006, 8.18, 11.596], [7.017, 1.147, 16.224], [3.62, 5.226, 15.928], [0.916, 5.456, 15.77], [3.122, 7.766, 17.918], [10.227, 0.578, 11.507], [2.957, 0.192, 16.854], [5.398, 4.389, 14.309], [8.743, 1.393, 12.475], [3.622, 3.718, 17.993], [8.032, 7.209, 15.122], [7.121, 5.321, 14.19], [9.903, 9.69, 19.129], [5.351, 4.327, 17.372], [4.605, 0.45, 17.348], [1.6, 9.634, 20.227], [5.776, 1.284, 14.764], [0.094, 1.881, 19.493]]}, "structure_after_r2SCAN": {"cell_angstrom": [10.5, 10.5, 30.0], "elements": "O O Si O Si Si Si O O O O Si O O O O O O O Si O Si O Si O Si Si O O Si O Si O O O O O Si O O Si O Si Si O O Si O O O O Si Si O O O Si O Si O O O O O O O O Si O Si Si O O O O O Hf O O Hf Hf Hf O O Hf O O O O O Hf O O Hf Hf Hf Hf O O O O O Hf O Hf O O O Hf O O O O O O O Hf Hf Hf Hf Hf O Hf Hf O O O O O O Hf O O Hf O O O Hf O O Hf O O O O O O O O Nb O O O Nb O O Nb Nb Nb O O O O Sc O Nb O Sc O O", "tags": "10101110010010010110101010010010010000111011101000000100111001110110001011212111111121122221121212111121122121122222111111212111111121111221111111111111111111111111111111", "positions_angstrom": [[3.798, 1.384, 10.092], [4.858, 1.587, 7.692], [4.893, 6.763, 9.579], [4.294, 5.002, 6.77], [4.008, 5.205, 14.382], [4.558, 1.926, 11.425], [0.91, 9.322, 13.261], [9.667, 4.363, 6.174], [8.791, 8.791, 8.318], [0.062, 8.464, 14.316], [9.619, 6.216, 7.838], [8.195, 3.984, 6.795], [3.978, 5.889, 10.583], [8.882, 0.385, 5.223], [7.023, 5.058, 6.439], [7.829, 2.993, 10.652], [2.601, 3.229, 5.959], [3.753, 1.489, 12.766], [8.221, 5.596, 10.535], [2.325, 1.642, 6.059], [0.335, 9.249, 11.684], [7.65, 1.052, 6.069], [3.163, 2.45, 15.243], [9.894, 7.629, 8.574], [5.502, 8.79, 12.873], [5.708, 5.776, 7.027], [1.197, 8.036, 6.298], [0.569, 0.433, 13.365], [0.794, 8.129, 7.896], [0.125, 5.529, 6.744], [6.335, 6.264, 12.664], [8.999, 10.402, 8.324], [2.305, 1.253, 7.662], [3.103, 4.982, 13.056], [0.942, 1.291, 5.317], [7.701, 0.554, 7.621], [5.988, 5.991, 8.615], [3.509, 1.893, 8.569], [5.669, 7.811, 10.502], [8.886, 4.719, 14.778], [3.49, 4.672, 11.498], [0.524, 9.231, 5.446], [6.372, 7.7, 11.961], [4.009, 1.43, 14.355], [0.918, 1.76, 10.827], [8.339, 3.732, 8.392], [0.737, 3.373, 11.144], [3.242, 3.494, 8.579], [4.696, 9.592, 7.135], [5.389, 7.23, 6.365], [7.774, 2.646, 6.016], [4.857, 0.524, 6.434], [4.173, 8.086, 7.043], [10.224, 3.995, 10.076], [3.883, 7.493, 8.537], [3.593, 0.827, 5.45], [8.629, 4.167, 9.904], [3.318, 0.011, 14.844], [9.003, 6.842, 11.29], [1.544, 5.079, 7.404], [6.196, 0.616, 5.536], [5.95, 2.632, 16.984], [4.637, 3.536, 11.384], [10.038, 7.35, 10.148], [0.556, 6.672, 5.678], [9.254, 0.321, 9.872], [2.113, 4.112, 10.921], [10.387, 0.167, 5.803], [2.803, 8.039, 6.182], [2.924, 4.26, 7.174], [7.408, 2.261, 11.993], [10.269, 0.291, 7.414], [4.636, 2.711, 21.408], [8.123, 0.944, 21.958], [5.686, 4.453, 22.933], [2.72, 8.514, 16.222], [1.411, 6.199, 23.91], [4.596, 6.184, 21.502], [0.245, 2.745, 15.584], [1.177, 6.332, 20.31], [6.482, 7.582, 16.573], [9.802, 6.636, 14.658], [7.334, 2.615, 20.279], [8.053, 7.958, 22.007], [9.096, 0.95, 23.688], [5.893, 4.558, 18.932], [2.66, 7.854, 20.045], [5.684, 0.952, 22.94], [7.882, 2.7, 24.035], [2.74, 7.951, 23.872], [6.574, 6.205, 22.315], [0.707, 3.768, 18.003], [8.315, 1.83, 15.508], [1.411, 9.696, 23.914], [3.719, 7.96, 22.056], [6.574, 2.701, 22.316], [1.961, 3.688, 16.32], [7.88, 6.195, 24.03], [7.194, 6.347, 20.345], [9.967, 7.377, 16.749], [8.664, 4.134, 17.873], [0.075, 8.001, 20.674], [9.098, 4.451, 23.675], [2.543, 0.931, 20.17], [10.158, 5.482, 17.553], [2.736, 0.948, 23.861], [10.159, 2.692, 22.972], [2.056, 9.506, 18.285], [6.574, 9.702, 22.318], [8.071, 4.457, 21.875], [2.225, 4.488, 20.323], [7.88, 9.696, 24.041], [10.158, 6.198, 22.974], [10.158, 9.696, 22.983], [5.684, 7.952, 22.942], [0.371, 4.446, 24.748], [3.622, 4.413, 22.024], [3.624, 0.968, 22.005], [1.871, 2.672, 19.465], [7.817, 4.517, 19.682], [9.255, 9.196, 17.137], [-0.089, 0.168, 16.614], [9.096, 7.951, 23.684], [8.557, 7.944, 20.039], [2.738, 4.452, 23.86], [2.164, 6.286, 22.085], [1.746, 1.674, 17.517], [2.167, 9.656, 22.04], [4.638, 7.285, 17.857], [6.118, 5.589, 16.367], [9.409, 2.96, 14.075], [4.641, 9.7, 21.461], [0.371, 0.951, 24.757], [8.452, 0.886, 19.907], [7.479, 9.749, 16.294], [1.563, 6.337, 18.26], [5.261, 8.855, 15.652], [1.41, 2.698, 23.908], [0.37, 7.945, 24.755], [7.343, 9.678, 20.343], [9.964, 1.979, 17.307], [4.278, 6.808, 14.327], [7.772, 7.854, 18.11], [2.202, 2.668, 22.068], [9.719, 5.834, 19.59], [6.08, 1.406, 11.659], [7.478, 3.308, 13.218], [8.074, 1.179, 17.957], [0.148, 3.436, 12.637], [4.145, 8.639, 14.18], [2.443, 8.786, 13.235], [9.698, 6.378, 12.665], [7.942, 8.047, 11.662], [6.827, 1.072, 16.218], [3.416, 5.065, 15.91], [0.705, 5.34, 15.777], [2.884, 7.709, 17.912], [10.209, 0.511, 11.523], [2.702, 0.132, 16.779], [5.234, 4.196, 14.356], [8.674, 1.291, 12.488], [3.362, 3.602, 17.992], [7.836, 7.103, 15.095], [6.942, 5.186, 14.197], [9.61, 9.631, 19.097], [5.099, 4.228, 17.342], [4.308, 0.393, 17.359], [1.32, 9.624, 20.172], [5.588, 1.199, 14.763], [-0.184, 1.781, 19.476]]}, "run_times": ["melt and quench of 2 cells with the learned potential PET-MAD, 64 runs (170 atoms): 2,147 to 6,907 s each on 4 vCPUs (AMD EPYC, Intel Xeon).", "r²SCAN relaxation, 126 runs (170 atoms): 148 to 974 s each on 16 vCPUs (AMD EPYC, Intel Xeon).", "HSE06 single point, 4 runs (170 atoms): 543 to 800 s each on 16 vCPUs (AMD EPYC, Intel Xeon)."]}